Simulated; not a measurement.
{"formula": "Sn3SbTe2", "space_group": "Immm", "property": "Mössbauer parameters", "of": {"nucleus": "119Sn"}, "method": {"name": "r²SCAN+rVV10", "program": "dft", "known_error": "In our tests its isomer shifts missed 27 measured ones by 0.12 mm/s on average, and its splittings were typically a quarter off, and too large for tin(II)."}, "notes": ["The parameters are for atoms at rest. Velocities are for the γ ray of 23.87 keV. The splitting has the sign of eQVzz, for the excited level's tabulated quadrupole moment Q of −132 mb (Stone, IAEA, INDC(NDS)-0833, 2021). A site's number counts its element's sites in the structure's order.", "The isomer shift is against CaSnO₃ or SnO₂, from the density at the nucleus by a straight line that is fitted to the measured shifts of 27 sites. How well it ranks similar crystals hasn't been tested.", "Spin–orbit coupling is left out, which can move the gradients at and beside Sn, Sb and Te. In our tests it moved some heavy elements' by next to nothing, and Bi's in Bi₂Se₃ by over half."], "structure": {"cell": {"a": 4.409, "b": 6.19, "c": 13.308}, "sites": [["Sn", "2a", 0, 0, 0], ["Sn", "4i", 0, 0, 0.3424], ["Sb", "2d", 0.5, 0, 0.5], ["Te", "4j", 0.5, 0, 0.1672]], "relaxed_in": "r²SCAN+rVV10", "starting_structure": "a calculated one from the Alexandria database"}, "values": {"sites": {"Sn1": {"isomer_shift_mm_per_s": 3.03, "quadrupole_splitting_mm_per_s": 0.85, "Vzz_1e21_V_per_m2": -10.3, "asymmetry": 0.03, "Vzz_axis": "along b (towards a neighbouring Sb)"}, "Sn2": {"isomer_shift_mm_per_s": 3.09, "quadrupole_splitting_mm_per_s": -0.37, "Vzz_1e21_V_per_m2": 4.18, "asymmetry": 0.6, "Vzz_axis": "along b (towards a neighbouring Te)"}}, "mean_isomer_shift_mm_per_s": 3.07}, "ground_state": {"method": "r²SCAN+rVV10", "program": "dft", "energy_above_hull_meV_per_atom": 23, "magnetic_order": "none"}, "notes_on_the_results": {"notes": ["By Löwdin's projections, Sn1's valence shell holds 1.76 s and 2.13 p electrons, of which the p orbital along the axis of Vzz holds 0.77 electrons, and the two across it 0.68 each on average; Sn2's valence shell holds 1.77 s and 2.12 p electrons, of which the p orbital along the axis of Vzz holds 0.68 electrons, and the two across it 0.72 each on average. These counts move charge from anions to cations, so they compare only between sites with like neighbours, and to about 0.03 electron. In our tests an imbalance of under 0.2 electron followed the gradient poorly. In a few test crystals an s electron was worth about +3.6 mm/s of shift, and a p electron −0.4."]}, "run_times": {"this_property": ["r²SCAN+rVV10 single point with electric field gradients, 2 runs (6 atoms): 14 s (2,560 k-points) and 21 s (1,125 k-points) on 16 vCPUs.", "r²SCAN+rVV10 single point (6 atoms, 480 k-points): 60 s on 4 vCPUs (Intel Xeon).", "Together these used 13 vCPU-minutes."]}}